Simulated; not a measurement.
{"property": "capture of carriers at a defect's level", "host": "4H-SiC", "formula": "SiC", "space_group": "P6_3mc", "defect": "Cl on a site of C next to P on a site of C", "symbol": "Cl_C–P_C", "level": "(+1/0)", "lies_on": "the hexagonal site of C and the quasi-cubic site of C", "series": ["Capture at the levels of Cl_C–P_C in 4H-SiC", "Capture at the (+1/0) level of Cl_C in 4H-SiC, alone and with a neighbouring defect", "Capture at the (+1/0) level of P_C in 4H-SiC, alone and with a neighbouring defect"], "method": "Every value is calculated by DFT, and not measured, in our plane-wave PAW DFT code. Each is under its method's name: the screened hybrid HSE06; DD-r²SCAN, which is r²SCAN with a share of 1/ε∞ = 0.151 of unscreened exact exchange; the middle-range hybrid HISS; or plain r²SCAN, whose gap is too narrow. The cell has 160 sites, on r²SCAN's lattice, with a shifted 2×2×2 k-mesh and smooth cutoffs centred on 390 eV (HSE06, DD-r²SCAN, HISS and r²SCAN). Each charge's start came from a search of many sites, shapes and spins in r²SCAN and HSE06, on an earlier build. HSE06 relaxed those starts. To find two states that a downhill path joins, one charge's structure is then given the other charge and relaxed. Each method relaxed both states at those spins, and followed each along the line through the minima, with closed shells kept unpolarised. Lower electronic states were searched for at both minima's structures, and not at the other points. The points take a looser SCF tolerance than the default, which moved a test's energy by under 0.2 meV. Where the carrier leaves its orbital on the defect, the difference of the two curves is extended as a straight line. Levels have Kumagai and Oba's correction (Phys. Rev. B 89, 195205), and count from that method's own band edges. The ions beyond the cell are added, as a second vibration that a point charge displaces, to the relaxation energies, Huang–Rhys factors, light, barriers and cross-sections. Cross-sections follow Alkauskas, Yan and Van de Walle (Phys. Rev. B 90, 075202), on each method's anharmonic curves. All take HSE06's electron–phonon coupling with the bands within 26 meV of the edge, uncorrected for the cell's charge, and a point charge's Sommerfeld factor at HSE06's harmonic mean mass. That analysis is by our own code. There is no spin–orbit coupling, dispersion term, vibrational entropy or narrowing of the gap by vibrations.", "lab_check": {"result": "This kind missed most of the marks that were set before it was compared with measurements. Only its levels passed. The figures are HSE06's, mostly for Si, Ge and GaN, and no gate oxide or silicon nitride was checked.", "levels": "Passed in HSE06 and DD-r²SCAN, and missed in the other two. 55 of 57 were found, and missed by 0.13 eV on average (10% of the gap), and by up to 0.67. DD-r²SCAN's missed by 0.13, HISS's by 0.18 and r²SCAN's by 0.28. Differences within a host missed by 0.14 eV, which is 90% of their mean size, though those over 0.2 eV had the right sign in 93% of pairs. The only three in oxides (Ga₂O₃ and ZnO) were all about 0.4 eV too shallow (34 to 71% of their depth). HSE06's gaps of GaN and AlN are 8% too narrow, and the other hybrids' 5 to 16% too wide. Oxides' gaps may be further off.", "relaxation_energies": "Missed. 20 were too large by 0.17 eV on average (53% of the measured mean), as an offset and not a factor, and the other hybrids' were larger still. In GaN about 0.07 eV of that comes from how the measured ones are defined. Changes within a host were good to 28%, and those over 0.1 eV had the right sign in 96% of pairs. Ten phonon energies were 37% too low, largely as they leave out the ions beyond the cell.", "light": "Missed. All 16 energies were too low, by 0.45 eV on average (17%; DD-r²SCAN's missed by 12% and HISS's by 11%) and by up to 1.3 in ZnO, though changes over 0.2 eV within a host all had the right sign. Ten widths in GaN were within 11% on average, but their order was unreliable.", "cross_sections": "Missed badly. 30 of 44 got a value. The 16 that release under three times their relaxation energy were off by a median factor of 10, and by up to 10⁵. The other 14 were off by a median factor of about 6,000, and by up to 10¹⁰ or more, nearly all too low, as were all 7 at attractive centres.", "barriers": "Missed. The cross-sections' own had a value for only 11, which missed by 0.02 eV on average, or as much as their size. Of the 16 classical barriers on the curves, 8 were under 0.1 eV, and the rest were 0.12 to 2.3 eV. So a high barrier or a small cross-section here doesn't show that the real capture is slow."}, "known_error": "A random sample, of 69 levels of 25 defects, was repeated in HSE06 in a cell about twice as large, at one k-point. In gaps over 2 eV the levels moved by 0.3% of the gap on average, the relaxation energies by 1.5% of their mean and the barriers by 5% of theirs. In narrower gaps those were 1.3%, 7% and 27%, the last mostly in a few cases. Cross-sections typically moved under twofold, but at worst by over 10⁵ (in Ge). By the later, fuller set of those repeats, about one in nine distances between the minima, and one in seven Huang–Rhys factors, moved by 10% or more. Searching 26 crossings in all coordinates changed their barriers by about 20% of their mean, and lowered 5 by over 0.1 eV. In a small cell, VASP's HSE06 repeated 172 sums of the two relaxation energies to 0.3% of their mean in the wider gaps, and to 0.5% in the narrower. In one more it ended in another electronic state, and was 55% higher. A barrier that rests on an extended curve is rough. Searching 61 defects again, with three times the random moves, found a lower state at 7 of their 183 stable charges (4%).", "definitions": "Q is the mass-weighted distance along the straight line from the higher charge's minimum (x = 0) to the lower's (x = 1). A charge's relaxation energy is its energy at the other's structure above its own minimum. Its phonon energy is from the cell's curvature along Q about that minimum, and its Huang–Rhys factor counts the phonons in its relaxation. A barrier on the curves is the least classical energy at which the two states meet, with the carrier at its band's edge. Tunnelling or a crossing off the line can make a real activation energy far lower, and a repulsive centre's field adds to it. Marcus's is (released − λ)²/4λ, for the mean relaxation energy λ, where the two are within twofold. A capture is inverted if it releases more than the final charge's relaxation energy. Light's energies are vertical ones, between the level and that band's edge. They're given where they lie in the gap and both charges keep the carrier on the defect, and don't show that it glows. A width is at half height, for a Gaussian. It takes one vibration along the line for all those in the cell, and so is narrower than they would give wherever soft and stiff ones both take part. A cross-section is for direct capture by many phonons alone, into one final structure, and is the coefficient over √(3kT/m), with the density-of-states mass. It leaves out capture through excited or hydrogen-like states, other vibrations, Auger capture and light, so a real one can be far larger. The carrier is taken to be in its band, though many oxides trap holes by themselves. A host's atom between the sites, with an empty site beside it, has sometimes just swung aside by about 1 Å, with its bonds whole. A small v is a vacancy.", "notes_with_values_in_HSE06_unless_they_name_another_method": ["Some of these results are doubtful; see the notes after them."], "band_gap_eV": {"HSE06": 3.14, "DD-r²SCAN": 3.5, "HISS": 3.68, "r²SCAN": 2.61}, "level_above_valence_band_eV": {"HSE06": 2.51, "DD-r²SCAN": 2.69, "HISS": 2.92, "r²SCAN": 2.09}, "distance_between_the_minima_u½Å": {"HSE06": 0.98, "DD-r²SCAN": 0.99, "HISS": 1.01, "r²SCAN": 0.95}, "longest_move_of_an_atom_Å": {"HSE06": 0.14, "DD-r²SCAN": 0.13, "HISS": 0.13, "r²SCAN": 0.13}, "part_of_each_relaxation_energy_from_ions_beyond_the_cell_eV": 0.09, "states": [{"charge": 1, "net_spin_μB": 1, "structure_in_HSE06": "One Cl lies on a 4-fold site of C, with 4 Si at 2.19 to 2.70 Å. One P lies on a 4-fold site of C, with 4 Si at 2.10 to 2.16 Å. Those two atoms are 3.11 Å apart. Of the host's other atoms, these have drawn together: Si–Si from 3.08 to 2.42 Å and Si–Si from 3.08 to 2.42 Å.", "relaxation_energy_eV": {"HSE06": 0.48, "DD-r²SCAN": 0.53, "HISS": 0.58, "r²SCAN": 0.44}, "phonon_energy_meV": {"HSE06": 54, "DD-r²SCAN": 58, "HISS": 60, "r²SCAN": 53}, "Huang_Rhys_factor": {"HSE06": 8.0, "DD-r²SCAN": 8.3, "HISS": 8.9, "r²SCAN": 7.3}}, {"charge": 0, "net_spin_μB": 0, "structure_in_HSE06": "One Cl lies on a 4-fold site of C, with 4 Si at 2.18 to 2.70 Å. One P lies on a 4-fold site of C, with 4 Si at 2.10 to 2.16 Å. Those two atoms are 3.12 Å apart. Of the host's other atoms, these have drawn together: Si–Si from 3.08 to 2.50 Å, Si–Si from 3.08 to 2.47 Å, Si–Si from 3.08 to 2.51 Å, Si–Si from 3.08 to 2.42 Å and Si–Si from 3.08 to 2.43 Å.", "relaxation_energy_eV": {"HSE06": 0.33, "DD-r²SCAN": 0.38, "HISS": 0.42, "r²SCAN": 0.3}, "phonon_energy_meV": {"HSE06": 54, "DD-r²SCAN": 58, "HISS": 61, "r²SCAN": 51}, "Huang_Rhys_factor": {"HSE06": 5.2, "DD-r²SCAN": 5.8, "HISS": 6.2, "r²SCAN": 4.8}}], "electron_capture": {"reaction": "Cl_C–P_C(+1) + e⁻ → Cl_C–P_C(0)", "centre": "attractive", "energy_released_eV": {"HSE06": 0.63, "DD-r²SCAN": 0.81, "HISS": 0.77, "r²SCAN": 0.52}, "barrier_on_the_curves_eV": {"r²SCAN": 0.07}, "Marcus's_barrier_eV": {"HSE06": 0.03, "DD-r²SCAN": 0.07, "HISS": 0.03, "r²SCAN": 0.02}, "emitted_light_eV": {"HSE06": 0.31, "DD-r²SCAN": 0.43, "HISS": 0.34, "r²SCAN": 0.22}, "its_width_at_0_K_eV": {"DD-r²SCAN": 0.33}, "absorbed_light_that_frees_the_carrier_eV": {"HSE06": 1.11, "DD-r²SCAN": 1.34, "HISS": 1.35, "r²SCAN": 0.95}, "doubts_on_the_cross_section": "A value over 1.2e-13 cm² passes what s-wave scattering allows at 300 K, so it only shows that the capture is very fast.", "direct_multiphonon_cross_section_at_300_K_cm²": {"HSE06": 1.3e-13, "DD-r²SCAN": 3.7e-14, "HISS": 1.2e-13, "r²SCAN": 2.8e-13}, "its_range_among_the_hybrids_in_decades": 0.5, "in_HSE06": {"coupling_eV_per_u½Å": 0.2, "coupling_taken_at": "Cl_C–P_C(0)", "Sommerfeld_factor_at_300_K": 9.5, "coefficient_at_300_K_cm³_per_s": 2.6e-06, "cross_section_cm²": {"150 K": 2.3e-13, "450 K": 1.1e-13}, "its_activation_energy_near_300_K_eV": -0.02}}, "hole_capture": {"reaction": "Cl_C–P_C(0) + h⁺ → Cl_C–P_C(+1)", "centre": "neutral", "energy_released_eV": {"HSE06": 2.51, "DD-r²SCAN": 2.69, "HISS": 2.92, "r²SCAN": 2.09}, "barrier_rests_on_an_extended_curve_in": "HSE06, DD-r²SCAN, HISS and r²SCAN", "barrier_on_the_curves_eV": {"HISS": "over 2.5"}, "Marcus's_barrier_eV": {"HSE06": "over 2.5", "DD-r²SCAN": "over 2.5", "HISS": "over 2.5", "r²SCAN": 2.02}, "emitted_light_eV": {"HSE06": 2.03, "DD-r²SCAN": 2.16, "HISS": 2.33, "r²SCAN": 1.65}, "its_width_at_0_K_eV": {"HSE06": 0.46, "DD-r²SCAN": 0.48, "HISS": 0.51, "r²SCAN": 0.44}, "absorbed_light_that_frees_the_carrier_eV": {"HSE06": 2.83, "DD-r²SCAN": 3.07, "HISS": 3.34, "r²SCAN": 2.39}, "doubts_on_the_cross_section": "In HSE06 the capture releases over three times its relaxation energy, where one vibration gives far too little, and other routes usually take over. The coupling along the line is very weak, as it is where symmetry forbids it, so other vibrations, or a band just past the edge, may carry the capture.", "direct_multiphonon_cross_section_at_300_K_cm²": {"HSE06": "under 1e-24", "DD-r²SCAN": "under 1e-24", "HISS": "under 1e-24", "r²SCAN": "under 1e-24"}, "in_HSE06": {"coupling_eV_per_u½Å": 0.0038, "coupling_taken_at": "Cl_C–P_C(+1)", "Sommerfeld_factor_at_300_K": 1.0}}, "agreement_between_methods": {"the_level_lies": {"in the gap's upper half": "HSE06, DD-r²SCAN, HISS and r²SCAN"}, "the_lower_barrier_on_the_curves_is": {"the electron's": "HSE06, DD-r²SCAN, HISS and r²SCAN"}, "the_electron's_capture_is": {"inverted": "HSE06, DD-r²SCAN, HISS and r²SCAN"}, "the_hole's_capture_is": {"inverted": "HSE06, DD-r²SCAN, HISS and r²SCAN"}, "range_of_λ_among_the_hybrids_as_percent_of_its_mean": 22}, "atoms_in_HSE06": {"orbital_that_takes_the_carrier": "By Löwdin's projections at x = 0.5 and one k-point, which can make like atoms differ, it has 32% on Si7 (mostly p), and 20% on the half of the atoms that is furthest from the defect.", "bonds_and_near_distances_that_change_most_Å_from_+1_to_0": ["Si7–Si10 2.634 → 2.471", "Si8–Si7 2.652 → 2.505", "Si7–Si9 2.652 → 2.506", "Si7–Cl1 2.504 → 2.643", "Si10–C2 1.892 → 1.937", "Si8–C1 1.885 → 1.926"], "columns": "atom | place at x = 0, in Å from the defect's middle | move to x = 1, in Å | moments at x = 0 and 1, in μB | Bader charges likewise", "nearest_atoms": ["Cl1 | 0.80 0.46 1.25 | 0.00 0.00 0.01 | 0.02 0.00 | -0.89 -0.89", "P1 | -0.80 -0.46 -1.25 | 0.00 0.00 0.00 | 0.00 0.00 | -2.20 -2.20", "Si1 | 1.01 0.58 -1.44 | 0.00 0.00 0.01 | 0.00 0.00 | 1.90 1.89", "Si2 | -0.75 -2.47 -0.57 | 0.01 0.00 0.01 | 0.01 0.00 | 2.82 2.82", "Si3 | -2.52 0.59 -0.57 | 0.00 0.01 0.01 | 0.01 0.00 | 2.82 2.82", "Si4 | -0.71 -0.41 -3.40 | 0.00 0.00 0.01 | 0.00 0.00 | 2.80 2.79", "Si5 | 0.81 2.53 1.97 | 0.00 -0.01 0.00 | 0.01 0.00 | 2.86 2.86", "Si6 | 2.60 -0.57 1.97 | -0.01 0.01 0.00 | 0.01 0.00 | 2.86 2.86", "Si7 | -1.25 -0.72 2.07 | -0.11 -0.06 0.05 | 0.26 0.00 | 2.44 1.97", "Si8 | -3.88 -0.45 1.90 | 0.04 -0.02 0.02 | 0.06 0.00 | 2.85 2.83", "Si9 | -2.33 -3.13 1.90 | 0.00 0.05 0.02 | 0.06 0.00 | 2.85 2.83", "Si10 | -2.32 -1.34 4.39 | 0.00 0.00 -0.07 | 0.07 0.00 | 2.83 2.80", "C1 | -5.39 0.46 1.23 | 0.01 -0.01 0.01 | 0.01 0.00 | -2.86 -2.85", "C2 | -2.30 -1.33 6.28 | 0.00 0.00 -0.02 | 0.01 0.00 | -2.85 -2.85"]}, "curves_in_HSE06": {"columns": "x | Q in u½Å | the cell's energy in eV above its own minimum, of Cl_C–P_C(+1) | of Cl_C–P_C(0). Brackets mark a point that the curve leaves out, as one charge's electrons are changing their state there or before it, and a dash one that wasn't obtained.", "points": ["-3.22 | -3.16 | 2.629 | –", "-2.69 | -2.65 | 1.700 | (2.281)", "-1.50 | -1.47 | 0.504 | (1.008)", "-0.63 | -0.62 | 0.113 | 0.514", "0.00 | 0.00 | 0.000 | 0.239", "0.25 | 0.25 | 0.022 | 0.147", "0.50 | 0.49 | 0.091 | 0.071", "0.75 | 0.74 | 0.211 | 0.019", "1.00 | 0.98 | 0.388 | 0.000", "1.69 | 1.66 | (0.660) | 0.191", "2.18 | 2.15 | – | 0.636", "2.69 | 2.64 | – | 1.427", "3.20 | 3.14 | – | 2.625"]}, "host_crystal": {"primitive_cell_Å": ["3.0779 0.0000 0.0000", "-1.5390 2.6655 0.0000", "0.0000 0.0000 10.0772"], "supercell_matrix": [[0, 4, 0], [2, -1, -1], [-5, -2, 0]], "nearest_image_Å": 12.3, "means_over_directions_in_r²SCAN": {"optical_permittivity": 6.64, "static_permittivity": 10.0, "mean_longitudinal_optical_phonon_meV": 121}, "masses_of_one_band_and_valley_in_HSE06": {"electron": {"density_of_states": 0.35, "harmonic_mean": 0.34}, "hole": {"density_of_states": 1.6, "harmonic_mean": 0.68}}}, "notes_on_the_results": {"notes_with_values_in_HSE06_unless_they_name_another_method": ["In the search for starts this pair at +1 lay above its separated parts at every Fermi level, so there it isn't bound, and would last only while they can't move."]}, "run_times": ["HSE06 relaxation and search for lower electronic states in our DFT code, 3 runs (160 atoms): 23 to 29 s each on one H100.", "HSE06 in our DFT code: both charges' relaxations, the points of both curves, and the searches for lower electronic states (160 atoms): 214 s on one H100.", "HSE06 relaxation of the perfect supercell, and band edges in the primitive cell, in our DFT code (160 atoms): 12 s on one H200.", "HSE06 electron–phonon couplings with the band edges in our DFT code (160 atoms): 96 s on one H100.", "DD-r²SCAN in our DFT code: both charges' relaxations, the points of both curves, and the searches for lower electronic states (160 atoms): 203 s on one H100.", "DD-r²SCAN relaxation of the perfect supercell, and band edges in the primitive cell, in our DFT code (160 atoms): 15 s on one H100.", "HISS in our DFT code: both charges' relaxations, the points of both curves, and the searches for lower electronic states (160 atoms): 210 s on one H100.", "HISS relaxation of the perfect supercell, and band edges in the primitive cell, in our DFT code (160 atoms): 33 s on one H200.", "r²SCAN in our DFT code: both charges' relaxations, the points of both curves, and the searches for lower electronic states (160 atoms): 971 s on 32 vCPUs (AMD EPYC 9755).", "r²SCAN relaxation of the perfect supercell, and band edges in the primitive cell, in our DFT code (160 atoms): 17 s on 32 vCPUs (AMD EPYC)."]}